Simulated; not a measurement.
{"formula": "NaBr", "space_group": "Fm-3m", "property": "relaxed structure and ground state", "method": {"name": "AM05", "program": "VASP 6.6.1", "in_general": "The crystal is relaxed with density functional theory in VASP, a plane-wave PAW code, using AM05, a GGA functional, with spin. DFT starts from a learned potential's guess (PET-MAD or PET-OMat) where that lies near the starting structure, and from the starting structure too where the guess goes far. A few collinear magnetic orders are tried wherever a moment survives, and the relaxation keeps the starting symmetry unless such an order lowers it. All this is at 0 K, for perfectly ordered crystals, without zero-point energy, spin–orbit coupling, a Hubbard U or long-range dispersion forces. VASP gives the energies, forces and stresses, and our own optimiser moves the atoms and the cell, with the stress corrected for the finite cutoff."}, "structure": {"cell": {"a": 6.016}, "sites": [["Na", "4a", 0, 0, 0], ["Br", "4b", 0.5, 0.5, 0.5]], "relaxed_in": "AM05", "starting_structure": "a measured one from the Crystallography Open Database", "before_relaxation": {"space_group": "Fm-3m", "cell": {"a": 5.974}, "sites": [["Na", "4a", 0, 0, 0], ["Br", "4b", 0.5, 0.5, 0.5]]}}, "values": {"volume_Å3_per_atom": 27.21, "density_g_per_cm3": 3.14, "formation_energy_eV_per_atom": -1.54, "band_gap_eV": 4.12, "least_direct_gap_eV": 4.12, "magnetic_order": "none"}, "measured": ["Measured at 305 K: a = 5.974 Å (Deshpande, Acta Crystallographica, 1961; COD 9007464). The relaxed volume is 2.1% larger."], "notes_on_the_results": {"notes": ["Relaxed NaBr: space group Fm-3m, 2 atoms in the primitive cell, 27.21 Å³ per atom, 3.14 g/cm³", "Neighbours: Na has 6 Br at 3.01 Å [NaBr₆ octahedron]. Br has 6 Na at 3.01 Å.", "Formation energy: −1.540 eV per atom, from bcc Na (space group Im-3m) and solid Br₂ (space group Cmce).", "Magnetism: no moments survive from a start with parallel spins.", "Band gap (AM05): 4.12 eV, direct, at Γ."]}, "run_times": {"this_calculation": ["VASP, AM05 single point, 2 runs (2 atoms): 6 s (5×5×5 k-mesh, spin-polarised, light settings) and 7 s (7×7×7 k-mesh) on 16 vCPUs (AMD EPYC).", "The learned potential PET-OMat, finite-difference Hessian to precondition DFT's relaxation (2 atoms): 9 s on 4 vCPUs (AMD EPYC).", "VASP, AM05 relaxation (2 atoms, 5×5×5 k-mesh, 3 steps): 13 s on 16 vCPUs (Intel Xeon).", "VASP, AM05 single point with band energies (2 atoms, 6×6×6 k-mesh, bands at 47 k-points): 12 s on 16 vCPUs (AMD EPYC).", "Together these used 11 vCPU-minutes."]}}